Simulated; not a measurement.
{"formula": "Y3Rh2AgIn3", "space_group": "P-62m", "property": "orbital make-up of the electronic states", "method": {"name": "r²SCAN, with Löwdin's projections of the states", "program": "our DFT code", "known_error": "In our tests on 61 crystals, our DFT code and VASP agreed within 0.05 eV on a centre and 1 point on a share nine times in ten, but another choice of orbitals often changes a share by 10 to 60% of itself, and typically moves a centre by 0.1 eV, or by 0.3 for an early metal's d and 0.7 for a metal's p."}, "notes": ["Our DFT code projects the states on free atoms' orbitals, made orthogonal by Löwdin's method, and our own script averages over energy, so counts and shares are approximate.", "A shell's centre is the mean energy of the middle 80% of its filled states, over all its element's atoms, and its marks are the means around their 10% and 90% points. Its count includes its share of the bonds, so a formally empty shell has one too.", "Energies are from the Fermi level, and states are counted down to −12 eV, or −17 for Y 4d, In 5s and In 5p. A shell may have gaps between its marks, so its centre is a mean and needn't be a level. Weight in a distant band can pull a mark far out, and the centre too.", "Densities of states are of both spins, and are converged to about 5%, except beside narrow peaks and in dips. Those at the Fermi level are averaged over about 0.1 eV, so beside a steep edge they take in its tail.", "The rest of the states lies in shells that aren't named, such as most elements' outer s, or in no orbital, as between the atoms. Most metals' empty p shells aren't projected on, so their neighbours' counts and shares take in part of that weight.", "The d shell of Y is wide enough to take in part of the neighbours' states, so its weight in the filled states and at the Fermi level can be too high.", "These states are calculated without spin–orbit coupling, which would split In 5p."], "values": {"filled_shells": {"Y 4d": {"electrons_per_atom": 2.0, "centre_eV": -2.19, "lower_mark_eV": -5.4, "upper_mark_eV": -0.4}, "Rh 4d": {"electrons_per_atom": 8.5, "centre_eV": -2.13, "lower_mark_eV": -3.0, "upper_mark_eV": -1.0}, "Ag 4d": {"electrons_per_atom": 9.7, "centre_eV": -5.62, "lower_mark_eV": -6.5, "upper_mark_eV": -4.7}, "In 5s": {"electrons_per_atom": 1.2, "centre_eV": -5.92, "lower_mark_eV": -7.7, "upper_mark_eV": -2.0}, "In 5p": {"electrons_per_atom": 2.3, "centre_eV": -2.44, "lower_mark_eV": -5.7, "upper_mark_eV": -0.4}}, "states_at_the_fermi_level_per_eV_per_atom": 0.64, "mean_states_per_eV_per_atom_in_ranges_from_the_fermi_level": {"−1.5 to 0 eV": 0.61, "−0.3 to 0 eV": 0.55, "0 to 0.3 eV": 0.65, "0 to 1.5 eV": 0.42}, "shares_at_the_fermi_level_percent": {"Y 4d": 39, "In 5p": 34, "Rh 4d": 16, "In 5s": 2, "Ag 4d": 1, "the rest": 8}, "states_at_the_fermi_level_per_eV_per_atom_of_its_element": {"Y 4d": 0.73, "Rh 4d": 0.45, "Ag 4d": 0.054, "In 5s": 0.035, "In 5p": 0.66}}, "structure": {"cell": {"a": 7.674, "c": 3.837}, "sites": [["Y", "3f", 0.4119, 0, 0], ["Rh", "2d", "1/3", "2/3", 0.5], ["Ag", "1a", 0, 0, 0], ["In", "3g", 0.7323, 0, 0.5]], "relaxed_in": "r²SCAN", "starting_structure": "a calculated one from the Open Quantum Materials Database"}, "ground_state": {"method": "r²SCAN", "program": "our DFT code", "energy_above_hull_meV_per_atom": 13, "magnetic_order": "none"}, "notes_on_the_results": {"notes": ["Within 1.5 eV of the Fermi level the density of states, per eV and atom and averaged over about 0.1 eV, is highest (0.83) at −0.80 eV. Within 1.5 eV of the Fermi level it is lowest (0.27) at +1.10 eV."]}, "run_times": {"this_property": ["Our DFT code, r²SCAN single point with density of states (9 atoms, 324 k-points, 1,700-point k-mesh for the density of states): 28 s on 16 vCPUs (AMD EPYC)."]}}